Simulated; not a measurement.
{"formula": "TlCeMo2O8", "space_group": "P-3m1", "property": "effective masses", "method": {"name": "r²SCAN+U without spin–orbit coupling or phonons, as the bare bands' conductivity masses, averaged over each edge's carriers at 300 K", "program": "The DFT code and BoltzTraP2 26.3.1"}, "notes": ["A carrier's mass is the harmonic mean over directions.", "The distance to the next band is the least at one k-point, among the states within 0.1 eV of the edge.", "A density-of-states mass is that of one band with both spins which would hold as many carriers.", "Spin–orbit coupling on its heavy atoms can change the masses markedly.", "The moments are held in their order, which a real crystal may have lost at 300 K. Another order, even of nearly the same energy, can halve or double a heavy mass.", "Values are capped at 50 mₑ. A heavier mass is only rough, and the interpolation's noise can make it far too light.", "These masses can depend strongly on the U, and with the same U two codes differed by a quarter in one of our tests. Real carriers in such a crystal may hop as small polarons, which are left out.", "The remaining notes are on the crystal's structure and ground state.", "In our tests on UO₂, CeO₂ and CeF₃, the gap in r²SCAN+U was about 1 to 3 eV too narrow (against the measured gaps in Chen and Kaltsoyannis, J. Phys. Chem. C 126, 11426, 2022; Lukens et al., Chemical Science, 2023; and Itoh et al., Journal of Luminescence, 2009).", "r²SCAN+U can choose the wrong magnetic order, or give one to a crystal that really has none."], "caution": "Some of these results are doubtful; see the notes after them.", "values": {"electron_mass_mₑ": 2.0, "electron_masses_by_direction_mₑ": {"in the ab plane": 1.4, "along c": 17}, "electron_density_of_states_mass_mₑ": 3.2, "effective_density_of_conduction_states_at_300_K_per_cm3": 1.5e+20, "conduction_bottom_at": "A", "distance_to_the_next_conduction_band_of_its_spin_eV": 0.0, "distance_to_the_conduction_bottom_of_the_other_spin_eV": 0.04, "hole_mass_mₑ": "over 50", "hole_masses_by_direction_mₑ": {"in the ab plane": "over 50", "along c": "over 50"}, "hole_density_of_states_mass_mₑ": 24, "effective_density_of_valence_states_at_300_K_per_cm3": 2.9e+21, "valence_top_at": "H", "distance_to_the_next_valence_band_of_its_spin_eV": 2.86, "distance_to_the_valence_top_of_the_other_spin_eV": 2.87}, "structure": {"cell": {"a": 6.095, "c": 7.675}, "sites": [["Tl", "1a", 0, 0, 0], ["Ce", "1b", 0, 0, 0.5], ["Mo", "2d", "1/3", "2/3", 0.2269], ["O", "2d", "1/3", "2/3", 0.0028], ["O", "6i", 0.1738, 0.8262, 0.3038]], "relaxed_in": "r²SCAN+U (U = 1 eV on Ce and 2.7 eV on Mo)", "starting_structure": "a calculated one from the Alexandria database"}, "ground_state": {"method": "r²SCAN+U", "program": "dft", "energy_above_hull_meV_per_atom": 44, "magnetic_order": "ferromagnetic", "kind_of_order_is_decided_in_this_method": false}, "notes_on_the_results": {"notes": ["Two bands of one spin meet at the conduction bottom, to within 5 meV.", "The valence band comes within 0.02 eV of its top at A too.", "Holes, whose edge lies at H: 1900 mₑ in the ab plane and 220 along c, with a harmonic mean of 530. Their band comes within 0.02 eV of that edge at A, where the gap counts as direct. Their density-of-states mass, that of one band with both spins which would hold as many carriers as all their valleys do, is 24.0 mₑ. At the edge's own wavevector, the next band of its spin lies 3.00 eV lower. Among the states within 0.1 eV of the edge, that vertical distance falls to about 2.86 eV. The other spin's edge lies about 2.87 eV lower.", "The gap of these bands, 1.41 eV, is well under HSE06's, 2.98, so their edges may be other states than the real ones, or have other shapes.", "The conduction band may be cerium's 4f, which r²SCAN misplaces.", "The remaining notes are on the crystal's structure and ground state.", "The crystal lies 44 meV per atom above another structure of this formula, one from the Materials Project in space group Pbcn.", "The magnetic order is undecided, since the lowest states are too close to rank with confidence."], "on_the_method": {"known_error": "We have no test on magnets or on bands as narrow as its holes', whose masses depend strongly on the functional and the U, and whose real carriers often hop as small polarons."}}, "run_times": {"this_property": ["r²SCAN+U single point with band energies, 5 runs (12 atoms, 144 k-points, spin-polarised): from 15 s (bands at 38 k-points) to 86 s (bands at 320 k-points) on 16 vCPUs (Intel Xeon), summing to 4.0 min.", "r²SCAN+U single point with band energies (12 atoms, 144 k-points, bands at 1 k-point, spin-polarised): 58 s on 4 vCPUs (Intel Xeon).", "BoltzTraP2, band interpolation and Boltzmann transport (12 atoms, 9 bands, 412 irreducible k-points): 6 s on 4 vCPUs (AMD EPYC).", "Together these used 68 vCPU-minutes."]}}